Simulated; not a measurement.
{"formula": "NaAlSe2", "space_group": "I4/mcm", "property": "Seebeck coefficient against doping and temperature", "of": {"carriers": "electrons"}, "method": {"name": "Boltzmann equation at a constant relaxation time, on r²SCAN's bands with spin–orbit coupling", "program": "The DFT code and BoltzTraP2 26.3.1", "known_error": "In our only tests with gaps over 1 eV in r²SCAN, on three oxides and TiCoSb, whose gaps reach 2.2 eV, it fell short of all 14 measured coefficients, typically by a third."}, "notes": ["BoltzTraP2 interpolated the bands from 161 k-points that symmetry leaves distinct, and misses further points near the edges by about 2 meV.", "Each mass is that of one parabolic band with as many electrons and the same conductivity or Seebeck coefficient.", "The values without an axis are for grains of all orientations side by side.", "While one sign of carrier conducts, the coefficient depends on how the relaxation time changes with energy, and not on its length. The second set of values has scattering in proportion to the density of states, which in doped crystals missed measurements by more, nearly always falling short, and sometimes had the wrong sign.", "Doping only moves the Fermi level in the static crystal's bands, which is crude at 10²¹ per cm³. Phonon drag and polarons are left out, and whether the crystal can be so doped or so heated isn't calculated.", "The remaining notes are on the crystal's structure and ground state.", "A real form can lie above another if it is made at high pressure or temperature. DFT can also misrank two forms, as r²SCAN puts rutile above anatase, and hcp Co above bcc.", "The gap in r²SCAN is typically 20 to 30% too narrow, by our tests."], "caution": "Some of these results are doubtful; see the notes after them.", "structure": {"cell": {"a": 7.64, "c": 6.339}, "sites": [["Na", "4a", 0, 0, 0.25], ["Al", "4b", 0, 0.5, 0.25], ["Se", "8h", 0.1681, 0.6681, 0]], "relaxed_in": "r²SCAN", "starting_structure": "a calculated one from the Materials Project"}, "values": {"net_doping_per_cm3": [1e+18, 1e+19, 1e+20, 1e+21], "seebeck_coefficient_microvolt_per_K": {"300 K": [-298, -124, -32, null], "600 K": [-388, -199, -66, null], "900 K": [-446, -254, -108, null]}, "seebeck_coefficient_with_scattering_by_density_of_states_microvolt_per_K": {"300 K": [-249, -88, -15, null], "600 K": [-336, -152, -29, null], "900 K": [-388, -197, -45, null]}, "seebeck_coefficient_by_axis_microvolt_per_K": {"a": {"300 K": [-299, -124, -32, null], "600 K": [-389, -200, -65, null], "900 K": [-445, -253, -103, null]}, "c": {"300 K": [-298, -123, -32, null], "600 K": [-387, -198, -67, null], "900 K": [-447, -255, -117, null]}}, "conductivity_over_relaxation_time_1e18_per_ohm_m_s": {"300 K": [0.13, 1.2, 10, null], "600 K": [0.12, 1.2, 10, null], "900 K": [0.11, 1.1, 9.5, null]}, "conductivity_over_relaxation_time_by_axis_1e18_per_ohm_m_s": {"a": {"300 K": [0.12, 1.2, 10, null], "600 K": [0.12, 1.2, 10, null], "900 K": [0.11, 1.1, 9.4, null]}, "c": {"300 K": [0.13, 1.3, 10, null], "600 K": [0.12, 1.2, 10, null], "900 K": [0.12, 1.1, 9.8, null]}}, "fermi_level_above_the_conduction_band_bottom_eV": {"300 K": [-0.02, 0.07, 0.32, null], "600 K": [-0.1, 0.04, 0.31, null], "900 K": [-0.21, -0.01, 0.29, null]}, "conductivity_mass_in_electron_masses": {"300 K": [0.22, 0.23, 0.27, null], "600 K": [0.23, 0.24, 0.28, null], "900 K": [0.25, 0.25, 0.3, null]}, "seebeck_mass_in_electron_masses": {"300 K": [0.22, 0.22, 0.23, null], "600 K": [0.22, 0.22, 0.24, null], "900 K": [0.23, 0.23, 0.28, null]}, "highest_power_factor_over_relaxation_time_1e10_W_per_m_K2_s": {"300 K": 1.9, "600 K": 6.7, "900 K": 21}, "doping_at_that_power_factor_per_cm3": {"300 K": 9e+18, "600 K": 2e+20, "900 K": 3e+20}, "seebeck_coefficient_at_that_power_factor_microvolt_per_K": {"300 K": -134, "600 K": -58, "900 K": -97}, "with_a_coefficient_of_at_least_100_microvolt_per_K": {"highest_power_factor_over_relaxation_time_1e10_W_per_m_K2_s": {"600 K": 5.2, "900 K": 12}, "doping_at_that_power_factor_per_cm3": {"600 K": 3e+19, "900 K": 1e+20}, "seebeck_coefficient_at_that_power_factor_microvolt_per_K": {"600 K": -134, "900 K": -100}}, "gap_of_these_bands_eV": 2.98}, "ground_state": {"method": "r²SCAN", "program": "dft", "energy_above_hull_meV_per_atom": 24, "magnetic_order": "none"}, "notes_on_the_results": {"notes": ["The bands have a gap of 2.98 eV, against a gap of 2.99 eV without spin–orbit coupling.", "Within 0.3 eV of their bottom, the conduction bands have minima at Γ (one valley).", "A null Seebeck coefficient at one doping is where the Fermi level would lie over 0.5 eV beyond the gap, which wasn't calculated.", "The highest power factor is sought among the dopings of 10¹⁷ to 10²¹ per cm³ that give the coefficient the carriers' own sign, and leave the Fermi level within 0.5 eV of the gap. At 600 and 900 K it is still rising at one of those limits. At 600 and 900 K its coefficient is under 100 μV/K in size, so the carriers' own conduction of heat would leave a poor thermoelectric.", "The remaining notes are on the crystal's structure and ground state.", "The crystal lies 24 meV per atom above another structure of this formula, one from our own calculations in space group I-42d."]}, "run_times": {"this_property": ["r²SCAN+SOC single point with band energies, 3 runs (8 atoms, 45 k-points): from 6 s (bands at 30 k-points) to 19 s (bands at 71 k-points) on 16 vCPUs (Intel Xeon), summing to 40 s.", "BoltzTraP2, band interpolation and Boltzmann transport (8 atoms, 7 bands, 161 irreducible k-points): 4 s on 4 vCPUs (AMD EPYC).", "BoltzTraP2, band interpolation and search for valleys (8 atoms, 7 bands, 161 irreducible k-points): 2 s on 4 vCPUs (AMD EPYC).", "Together these used 11 vCPU-minutes."]}}